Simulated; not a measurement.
{"formula": "Pd9PtIn2", "space_group": "P4/mmm", "property": "Bader charges", "method": {"name": "r²SCAN, with Bader's analysis of the density", "program": "our DFT code", "known_error": "In our tests on over 100 crystals, our DFT code's and VASP's mean charges of an element differed by 0.01 e in the median, and by about 0.3 e at most, in perchlorates, where our DFT code's match a calculation with all the electrons."}, "notes": ["Sites are numbered by element in the order of the structure's list, and are given only where an element's atoms differ by 0.05 e or more.", "A Bader charge is not an oxidation state: in a salt it's usually smaller, and in an alloy it also counts how the atoms share the space.", "Our own script averages the atoms' charges, and gives any maximum of the density on a bond between two like atoms of a non-metal or metalloid to those atoms.", "Electrons between the atoms, as in an electride, count as an atom's unless the density has a maximum there.", "The values leave out spin–orbit coupling."], "structure": {"cell": {"a": 3.966, "c": 11.909}, "sites": [["Pd", "1a", 0, 0, 0], ["Pd", "2e", 0, 0.5, 0.5], ["Pd", "2g", 0, 0, 0.3307], ["Pd", "4i", 0, 0.5, 0.1637], ["Pt", "1c", 0.5, 0.5, 0], ["In", "2h", 0.5, 0.5, 0.3312]], "relaxed_in": "r²SCAN", "starting_structure": "a calculated one from the Alexandria database"}, "values": {"mean_charges_e": {"Pd": -0.16, "Pt": -0.24, "In": 0.86}, "charges_of_unlike_sites_e": {"Pd1": 0.04, "Pd2": -0.28, "Pd3": -0.27, "Pd4": -0.1}, "mean_basin_volumes_Å3": {"Pd": 15.7, "Pt": 17.3, "In": 14.3}}, "ground_state": {"method": "r²SCAN", "program": "our DFT code", "energy_above_hull_meV_per_atom": 21, "magnetic_order": "none"}, "run_times": {"this_property": ["Our DFT code, r²SCAN single point with Bader charges (12 atoms, 486 k-points): 42 s on 4 vCPUs (AMD EPYC)."]}}